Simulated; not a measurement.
{"material": "an amorphous solid of 26.0% H, 37.7% N, 36.4% Si by atoms, at 2.3 g/cm³", "nominal_atomic_percent": {"H": 25.97, "N": 37.66, "Si": 36.36}, "how_its_cells_were_made": "Learned potentials (NEPs) cooled 6 melts of about 121 atoms (starting temperature 3800 to 4000 K) at 8.3 to 8.8 K/ps, at the stated density. Of several coolings of each, the amorphous one of lowest energy was annealed by the learned potential PET-MAD. The amorphous ones were 6 from the NEP fitted to PBEsol. VASP, in r²SCAN+rVV10 without spin, then relaxed each glass's atoms at 0 K. Springs hindered gas molecules from forming while it was hot. The density is an input. So fast a quench leaves far more dangling bonds than a real film has, and the composition may really crystallise or unmix.", "cell": "Number 5 of 6. One cell's values scatter about the glass's.", "atoms_in_the_cell": {"H": 31, "N": 45, "Si": 44}, "structure": {"method": "A learned potential's quench, last relaxed in r²SCAN+rVV10 by our DFT code.", "cubic_cell_side_angstrom": 11.106, "positions_angstrom": {"H": [[7.17, 9.95, 9.6], [2.28, 6.42, 4.41], [11.08, 7.53, 0.35], [9.47, 7.84, 3.14], [0.41, 1.85, 1.78], [0.56, 5.32, 6.95], [3.39, 3.98, 10.26], [7.18, 0.33, 0.84], [8.59, 4.64, 6.86], [1.71, 3.73, 5.75], [10.99, 3.31, 10.89], [10.57, 3.23, 6.91], [10.65, 8.72, 4.33], [6.98, 7.8, 10.51], [6.64, 6.18, 7.9], [9.94, 6.06, 2.32], [4.12, 7.22, 6.29], [7.89, 6.95, 6.57], [4.05, 4.01, 2.03], [10.05, 9.18, 10.44], [10.39, 3.68, 2.33], [0.33, 2.27, 9.13], [5.87, 4.58, 5.75], [10.76, 7.34, 5.9], [9.98, 4.37, 4.9], [3.92, 4.73, 4.33], [6.03, 6.42, 5.24], [2.13, 7.56, 5.94], [10.46, 2.06, 3.83], [3.33, 6.05, 2.28], [1.46, 5.75, 0.88]], "N": [[2.55, 7.91, 10.85], [2.25, 5.86, 8.85], [3.98, 10.24, 10.38], [3.77, 0.82, 3.8], [2.35, 2.94, 8.15], [8.02, 1.2, 3.13], [6.68, 4.3, 9.72], [8.88, 4.6, 0.35], [8.49, 2.3, 5.56], [1.75, 1.08, 5.98], [1.41, 10.4, 3.93], [4.76, 1.12, 1.06], [10.48, 5.31, 9.35], [8.61, 10.01, 1.33], [9.82, 11.07, 5.22], [2.25, 0.1, 8.42], [2.01, 1.33, 10.92], [7.9, 4.46, 2.92], [11.05, 7.49, 8.42], [10.51, 0.43, 7.86], [5.89, 10.2, 2.69], [0.8, 9.6, 6.52], [5.96, 0.69, 5.51], [10.29, 0.66, 10.75], [4.33, 7.94, 3.79], [4.95, 8.14, 1.06], [9.14, 9.11, 6.97], [6.53, 1.4, 9.77], [4.8, 6.61, 9.79], [3.55, 10.01, 5.84], [7.77, 0.33, 7.47], [4.09, 2.66, 5.94], [3.13, 8.57, 8.21], [3.18, 10.1, 1.8], [0.44, 10.35, 1.26], [8.98, 2.75, 9.24], [6.86, 2.89, 1.06], [6.9, 7.47, 3.0], [6.55, 2.77, 7.41], [4.54, 4.62, 7.95], [6.16, 8.88, 5.94], [5.74, 2.87, 3.69], [5.15, 10.64, 7.96], [1.67, 7.97, 2.36], [6.4, 5.76, 0.92]], "Si": [[2.55, 8.8, 6.61], [6.66, 5.74, 2.65], [0.03, 10.0, 4.84], [9.39, 4.72, 2.01], [4.9, 1.77, 4.68], [9.85, 3.97, 10.21], [3.11, 4.35, 8.85], [10.66, 8.31, 7.01], [3.64, 9.07, 0.46], [5.27, 10.34, 6.27], [3.68, 0.8, 10.91], [1.01, 0.13, 7.27], [2.64, 0.06, 4.84], [7.69, 10.55, 2.6], [2.43, 2.63, 6.41], [2.54, 1.6, 9.26], [4.85, 4.35, 3.24], [5.83, 7.11, 0.02], [7.18, 1.55, 6.41], [3.18, 7.23, 9.38], [7.17, 4.4, 0.25], [5.54, 8.49, 2.63], [9.71, 6.9, 9.51], [7.21, 2.78, 2.77], [7.23, 2.81, 9.0], [1.36, 7.23, 0.81], [9.26, 10.82, 6.91], [0.58, 0.89, 0.66], [4.45, 0.03, 2.38], [7.88, 8.31, 5.96], [2.9, 7.09, 3.25], [10.21, 1.46, 9.25], [6.63, 11.06, 8.79], [5.15, 7.59, 5.3], [0.61, 5.89, 8.31], [5.25, 3.68, 6.73], [6.34, 1.42, 0.38], [3.65, 10.18, 8.72], [8.24, 8.46, 3.66], [1.58, 9.72, 2.34], [9.42, 3.69, 6.09], [9.95, 10.2, 0.42], [9.26, 1.36, 4.33], [5.73, 5.49, 8.83]]}}, "density": {"method": "It's an input.", "g_per_cm3": 2.3}, "pressure": {"method": "The static pressure at that density, in r²SCAN+rVV10 by our DFT code.", "known_error": "It was within 1.5 GPa of VASP's in 19 films. It depends on the quench, and isn't a prediction of a deposited film's stress.", "gpa": -0.6}, "thermal_conductivity": {"method": "Calculated by the harmonic theory of Allen and Feldman, in r²SCAN+rVV10 without spin, by our plane-wave PAW DFT code. That relaxed the cell's atoms again at its volume, to 0.003 eV/Å, and found its force constants by perturbation theory, at 500 eV and the k-point (¼, ¼, ¼). They were interpolated to 4×4×4 wavevectors, with the long-ranged forces of the Born charges. A mode's diffusivity sums its couplings to the others by the heat flux, and we gave that sum's delta function a Gaussian's standard deviation of 1.8 meV, which is four spacings of the lower half of the modes. The modes have Bose–Einstein statistics, and the structure is frozen at every temperature. Anharmonicity, the long free paths of sound waves, any electrons' heat and a film's interfaces are left out.", "known_error": "It failed its check, and can read far too low. For 17 films of silicon nitride, silicon and carbon at room temperature, it gave a median 0.7 of the measured value, and 0.4 to 1.0 for eight in ten. It told them apart no better than one constant does. Hydrogenated silicon came out at a third of the measured value, and a bulk diamond-like carbon at under a tenth. Three carbon films read 0.8 to 1.5 at room temperature, and 0.4 to 0.9 at 100 K.", "at_300_k_w_per_m_k": 0.847, "along_x_y_and_z_at_300_k_w_per_m_k": [0.795, 0.796, 0.951], "by_temperature_w_per_m_k": {"100 K": 0.334, "150 K": 0.515, "200 K": 0.655, "250 K": 0.763, "300 K": 0.847, "400 K": 0.965, "500 K": 1.04, "600 K": 1.09}}, "dielectric_response": {"method": "Perturbation theory in r²SCAN+rVV10 by our DFT code, on a shifted 2×2×2 mesh, with the ions' part from the harmonic modes at Γ. One soft mode can dominate that part in a cell.", "known_error": "These weren't checked against measurements, and defect levels in a quenched cell's gap can inflate them. In 16 cells the electronic constant was a median 7% above that of a method in VASP, and the static one 11%.", "electronic_dielectric_constant": 3.73, "static_dielectric_constant": 6.39, "mean_born_charges_e": {"H": -0.45, "N": -2.41, "Si": 2.78}}, "run_times": ["r²SCAN+rVV10 relaxation, perturbation theory with a field and Allen–Feldman sums in our DFT code (120 atoms): 733 s on 16 vCPUs (AMD EPYC)."]}